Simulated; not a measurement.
{"formula": "LaCr2P2", "space_group": "I4/mmm", "property": "plasma frequency and Fermi velocity", "method": {"name": "r²SCAN", "program": "The DFT code and BoltzTraP2 26.3.1", "known_error": "In our tests on 28 metals, its plasma frequencies missed the measured ones by 13% in the median and were mostly too high, most of all in the magnets Fe and FeSn, at 1.7 and 2.6 times the measured."}, "notes": ["BoltzTraP2 interpolated the bands from 760 irreducible k-points. The sums over the Fermi surface are at 300 K, without spin–orbit coupling. The plasma frequency is Drude's, unscreened. All electrons are taken to have one mean free path λ, which isn't calculated. Correlations that make electrons heavier are left out.", "These are the figures of the magnetic order that is given, and can change much with that order.", "The remaining notes are on the crystal's structure and ground state.", "r²SCAN puts the magnetic metals Cr, Fe and Co too low in energy beside many of their compounds, so one that has been made can seem unstable, most of all where that element is among its competing phases.", "r²SCAN can give a metal moments that are too large, or that the real one lacks, and can choose the wrong order.", "r²SCAN's large moments on Cr made several metals' volumes over 5% too large in our tests."], "structure": {"cell": {"a": 3.928, "c": 11.724}, "sites": [["La", "2a", 0, 0, 0], ["Cr", "4d", 0, 0.5, 0.25], ["P", "4e", 0, 0, 0.3673]], "relaxed_in": "r²SCAN", "starting_structure": "a calculated one from the Alexandria database"}, "values": {"plasma_frequency_eV": 2.59, "rms_fermi_velocity_1e5_m_per_s": 3.02, "resistivity_times_mean_free_path_1e-16_ohm_m2": 25.3, "lowest_plasma_frequency_eV": 1.44, "highest_plasma_frequency_eV": 3.0, "resistivity_times_mean_free_path_along_best_axis_1e-16_ohm_m2": 19.2, "resistivity_times_mean_free_path_along_worst_axis_1e-16_ohm_m2": 67.8}, "ground_state": {"method": "r²SCAN", "program": "dft", "energy_above_hull_meV_per_atom": 20, "magnetic_order": "antiferromagnetic"}, "notes_on_the_results": {"notes": ["The plasma frequency is 3.00 eV in the ab plane and 1.44 along c, with a root mean square of 2.59. On their own k-mesh, these sums have 0.51 states per eV and atom at the Fermi level.", "The resistivity times λ is 19.2 × 10⁻¹⁶ Ω m² in the ab plane and 67.8 along c, with a harmonic mean of 25.3."]}, "run_times": {"this_property": ["r²SCAN single point with band energies, 7 runs (10 atoms, 784 k-points, spin-polarised): from 13 s (bands at 56 k-points) to 33 s (bands at 760 k-points) on 16 vCPUs (AMD EPYC), summing to 2.5 min.", "BoltzTraP2, band interpolation and Boltzmann transport, 4 runs (10 atoms, 12 bands): from 3 s (126 irreducible k-points) to 5 s (760 irreducible k-points) on 4 vCPUs (AMD EPYC), summing to 17 s.", "Together these used 42 vCPU-minutes."]}}